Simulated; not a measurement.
{"material": "I4/mmm TiAl₃(112) on Pm-3m PrHg(110)", "family": "joints between two conductors", "design": {"substrate": "PrHg", "film": "TiAl3", "fit": 1}, "method": "One abrupt interface between two stoichiometric slabs in vacuum, at 0 K, with the film strained to the substrate. Indices are on the axes of each space group's standard setting. Each crystal was relaxed beforehand in r²SCAN+rVV10 in VASP. The learned potential PET-MAD ranked its faces and endings, and with D3 chose the arrangement, and but for magnetic metals and some other magnets set the film's thinning and inner displacements and each slab's far face, which DFT holds as they are. r²SCAN+rVV10 in our DFT code (PAW, 480 eV, dipole correction) relaxed up to 6 Å on each side of the interface, and the same atoms of each slab alone, for up to three pairs of endings. The values are those of the pair with the highest work of separation less the cost of its two cuts, which is the potential's less what the bare slabs gain in DFT.", "check_against_measurements": {"summary": "The works were compared with published values for 30 pairs. The 6 pairs of solid elements, whose values rest on estimated surface energies, were 0.27 J/m² off (root mean square), but the 24 of a metal on a carbide, nitride or boride, mostly measured as liquid drops and then raised by 28% (the median by which the solid metals' calculated surface energies exceed their liquids' measured surface tensions), were 1.3 J/m² too high on average, and their differences hardly beat predicting none (1.15 against 1.26 J/m²). The work functions of 41 faces, nearly all of elements, were 0.31 eV off, and 0.11 eV too low on average. Works between other compounds, and the distance, are unchecked. About a fifth of the library was added after this comparison: most of its magnets, ordered alloys and semimetals, every crystal of over 24 atoms, and those with Pr, Nd or a noble gas.", "properties": {"work of separation": {"bar": "missed, with an error in a change of 1.18 J/m², against a bar of 0.45 and 1.44 for predicting no change", "least_change_taken_as_resolved": "1.45 J/m²"}, "contact potential": {"bar": "missed, with an error in a change of 0.41 eV, against a bar of 0.30 and 0.82 for predicting no change", "least_change_taken_as_resolved": "0.45 eV"}}}, "warnings": ["The 4f electrons of Pr are held in the core, as for a trivalent atom, by pslibrary's PAW files with an added f projector that was set by agreement with VASP.", "Nothing tests how far the two crystals would react in time, or whether this interface could be grown. Other faces, endings or oxygen contents can give very different values."], "substrate": {"formula": "PrHg", "space_group": "Pm-3m", "lattice_lengths_A": [3.825, 3.825, 3.825], "face": "(110)", "cells_in_the_ending": 1, "outer_planes_before_relaxing": "PrHg, PrHg at 2.7 Å", "on_the_relaxed_bare_face": "each element's outermost atom lies at a depth of 0.0 Å for Pr and 0.1 Å for Hg", "bare_work_function_eV": 3.36}, "film": {"formula": "TiAl3", "space_group": "I4/mmm", "lattice_lengths_A": [3.816, 3.816, 8.548], "face": "(112)", "cells_in_the_ending": 1, "outer_planes_before_relaxing": "TiAl₃, TiAl₃ at 2.3 Å", "on_the_relaxed_bare_face": "each element's outermost atom lies at a depth of 0.0 Å for Al and 0.2 Å for Ti", "note": "The lattice lengths are the unstrained crystal's, and the bare levels the strained film's.", "bare_work_function_eV": 4.2}, "fit": "3 cells of TiAl₃(112) on 4 of PrHg(110), with [1-10] along [1-10], in 82.8 Å² and 112 atoms; the film is strained by +0.9% and +0.2% in the plane and +0.0% along its normal", "values": {"work_of_separation_J_per_m2": 2.17, "shortest_distance_across_A": 2.78, "contact_potential_eV": 0.84}, "standard_errors": {}, "definitions": {"work_of_separation_J_per_m2": "The energy to part the interface into two relaxed slabs, with the film still strained.", "shortest_distance_across_A": "The shortest distance between an atom of the substrate and one of the film.", "contact_potential_eV": "The film's work function less the substrate's, on the bare faces that join."}, "search": ["the learned potential PET-MAD, with D3's dispersion, relaxed 32 placings, and has a work of separation of 2.24 J/m² for this one", "PrHg ends, before relaxing and in one cell of its face, in PrHg, PrHg at 2.7 Å", "TiAl₃ ends, before relaxing and in one cell of its face, in TiAl₃, TiAl₃ at 2.3 Å", "the potential has no spin, and was given La in place of Pr"], "other_endings": [], "bonding": "shortest distance across 2.78 Å (Al–Hg, the film's atom first); contacts within 1.17 times their covalent radii and 0.7 Å of both atoms' shortest: Al–Hg 4.8 per nm² at 2.78–2.85 Å, Ti–Hg 4.8 per nm² at 2.79–3.29 Å, Al–Pr 13.3 per nm² at 2.86–3.55 Å", "structure": {"cell_A": [[0.0, 5.41, 0.0], [-15.3, 0.0, 0.0], [0.0, 0.0, 38.4]], "symbols": "Pr Hg Pr Hg Pr Hg Pr Hg Pr Hg Pr Hg Pr Hg Pr Hg Pr Hg Pr Hg Pr Hg Pr Hg Pr Hg Pr Hg Pr Hg Pr Hg Pr Hg Pr Hg Pr Hg Pr Hg Ti Al Al Al Ti Al Al Al Ti Al Al Al Ti Al Al Al Ti Al Al Al Ti Al Al Al Ti Al Al Al Ti Al Al Al Ti Al Al Al Ti Al Al Al Ti Al Al Al Ti Al Al Al Ti Al Al Al Ti Al Al Al Ti Al Al Al Ti Al Al Al Ti Al Al Al Ti Al Al Al", "substrate_atoms": 40, "positions_from_the_learned_potential_A": [[-11.48, 5.39, 6.55], [-9.57, 2.69, 6.74], [-11.47, 2.7, 9.46], [-9.56, 0.0, 9.22], [-11.48, 0.0, 12.18], [-9.56, 2.7, 12.18], [-11.53, 2.71, 14.96], [-9.53, 0.0, 14.92], [-11.53, 0.05, 17.57], [-9.56, 2.76, 17.63], [-7.65, 5.39, 6.55], [-5.74, 2.69, 6.74], [-7.65, 2.7, 9.46], [-5.73, 0.0, 9.22], [-7.65, 0.0, 12.18], [-5.74, 2.7, 12.18], [-7.64, 2.71, 14.91], [-5.74, 0.01, 14.92], [-7.64, 0.05, 17.83], [-5.75, 2.76, 17.63], [-3.83, 5.39, 6.55], [-1.92, 2.69, 6.74], [-3.82, 2.7, 9.46], [-1.9, 0.0, 9.22], [-3.83, 0.0, 12.18], [-1.91, 2.7, 12.18], [-3.73, 2.72, 15.0], [-1.85, 0.01, 14.84], [-3.83, 0.05, 17.66], [-2.01, 2.76, 17.96], [-0.0, 5.39, 6.55], [-13.39, 2.69, 6.74], [-15.3, 2.7, 9.46], [-13.38, 0.0, 9.22], [0.0, 0.0, 12.18], [-13.39, 2.7, 12.18], [-15.29, 2.72, 15.32], [-13.45, 0.01, 14.85], [-0.1, 0.05, 17.8], [-13.38, 2.76, 18.0], [-7.94, 0.05, 31.74], [-7.73, 2.75, 31.85], [-5.32, 4.14, 31.8], [-5.32, 1.37, 31.8], [-9.36, 2.76, 29.56], [-9.39, 0.05, 29.49], [-6.82, 1.4, 29.53], [-6.82, 4.11, 29.53], [-5.73, 0.05, 27.25], [-5.73, 2.75, 27.25], [-8.28, 4.1, 27.25], [-8.28, 1.41, 27.25], [-7.18, 2.75, 24.97], [-7.18, 0.05, 24.97], [-9.73, 1.4, 24.97], [-9.73, 4.11, 24.97], [-8.66, 0.05, 22.72], [-8.67, 2.75, 22.75], [-6.08, 4.09, 22.72], [-6.08, 1.41, 22.72], [-5.01, 2.75, 20.37], [-5.27, 0.05, 20.42], [-7.61, 1.45, 20.58], [-7.61, 4.06, 20.58], [-13.04, 0.05, 31.74], [-12.83, 2.75, 31.85], [-10.42, 4.14, 31.8], [-10.42, 1.37, 31.8], [-14.46, 2.76, 29.56], [-14.49, 0.05, 29.49], [-11.92, 1.4, 29.53], [-11.92, 4.11, 29.53], [-10.83, 0.05, 27.25], [-10.83, 2.75, 27.25], [-13.38, 4.1, 27.25], [-13.38, 1.41, 27.25], [-12.28, 2.75, 24.97], [-12.29, 0.05, 24.97], [-14.83, 1.4, 24.97], [-14.83, 4.11, 24.97], [-13.71, 0.05, 22.75], [-13.7, 2.76, 22.67], [-11.19, 4.11, 22.67], [-11.19, 1.4, 22.67], [-10.06, 2.75, 20.39], [-10.1, 0.05, 20.34], [-12.67, 1.39, 20.41], [-12.68, 4.13, 20.41], [-2.84, 0.05, 31.74], [-2.63, 2.75, 31.85], [-0.22, 4.14, 31.8], [-0.22, 1.37, 31.8], [-4.26, 2.76, 29.56], [-4.29, 0.05, 29.49], [-1.72, 1.4, 29.53], [-1.72, 4.11, 29.53], [-0.63, 0.05, 27.25], [-0.63, 2.75, 27.25], [-3.18, 4.1, 27.25], [-3.18, 1.41, 27.25], [-2.08, 2.75, 24.97], [-2.08, 0.05, 24.97], [-4.63, 1.4, 24.97], [-4.63, 4.11, 24.97], [-3.56, 0.05, 22.64], [-3.54, 2.75, 22.65], [-1.01, 4.08, 22.72], [-1.01, 1.43, 22.72], [-15.18, 2.75, 20.4], [-15.27, 0.05, 20.7], [-2.43, 1.4, 20.38], [-2.44, 4.11, 20.39]], "relaxed_positions_A": [[-11.48, 5.39, 6.55], [-9.57, 2.69, 6.74], [-11.47, 2.7, 9.46], [-9.56, 0.0, 9.22], [-11.48, 0.0, 12.18], [-9.56, 2.7, 12.18], [-11.52, 2.73, 14.88], [-9.54, 0.03, 14.86], [-11.51, 0.03, 17.47], [-9.61, 2.73, 17.49], [-7.65, 5.39, 6.55], [-5.74, 2.69, 6.74], [-7.65, 2.7, 9.46], [-5.73, 0.0, 9.22], [-7.65, 0.0, 12.18], [-5.74, 2.7, 12.18], [-7.65, 2.73, 14.83], [-5.73, 0.03, 14.9], [-7.67, 0.03, 17.66], [-5.71, 2.73, 17.47], [-3.83, 5.39, 6.55], [-1.92, 2.69, 6.74], [-3.82, 2.7, 9.46], [-1.9, 0.0, 9.22], [-3.83, 0.0, 12.18], [-1.91, 2.7, 12.18], [-3.73, 2.73, 14.93], [-1.87, 0.03, 14.79], [-3.85, 0.03, 17.57], [-2.03, 2.74, 17.79], [-0.0, 5.39, 6.55], [-13.39, 2.69, 6.74], [-15.3, 2.7, 9.46], [-13.38, 0.0, 9.22], [0.0, 0.0, 12.18], [-13.39, 2.7, 12.18], [-15.27, 2.73, 15.16], [-13.44, 0.03, 14.77], [-0.06, 0.03, 17.69], [-13.33, 2.73, 17.86], [-7.91, 0.04, 31.6], [-7.71, 2.74, 31.71], [-5.29, 4.13, 31.66], [-5.29, 1.36, 31.66], [-9.33, 2.74, 29.42], [-9.36, 0.04, 29.35], [-6.79, 1.39, 29.39], [-6.79, 4.1, 29.39], [-5.7, 0.04, 27.11], [-5.7, 2.74, 27.11], [-8.25, 4.09, 27.12], [-8.25, 1.39, 27.11], [-7.15, 2.74, 24.83], [-7.16, 0.04, 24.83], [-9.7, 1.39, 24.83], [-9.7, 4.1, 24.83], [-8.63, 0.04, 22.57], [-8.67, 2.74, 22.6], [-6.06, 4.09, 22.57], [-6.06, 1.4, 22.57], [-4.97, 2.74, 20.21], [-5.28, 0.04, 20.29], [-7.59, 1.46, 20.4], [-7.59, 4.03, 20.41], [-13.01, 0.04, 31.6], [-12.81, 2.74, 31.71], [-10.39, 4.13, 31.66], [-10.39, 1.36, 31.66], [-14.43, 2.74, 29.42], [-14.46, 0.04, 29.35], [-11.89, 1.39, 29.39], [-11.89, 4.1, 29.39], [-10.8, 0.04, 27.11], [-10.8, 2.74, 27.11], [-13.35, 4.09, 27.12], [-13.35, 1.39, 27.11], [-12.25, 2.74, 24.83], [-12.26, 0.04, 24.83], [-14.8, 1.39, 24.83], [-14.8, 4.1, 24.83], [-13.68, 0.04, 22.61], [-13.7, 2.74, 22.54], [-11.16, 4.09, 22.54], [-11.16, 1.4, 22.54], [-10.05, 2.74, 20.25], [-10.12, 0.04, 20.21], [-12.66, 1.38, 20.26], [-12.66, 4.1, 20.27], [-2.81, 0.04, 31.6], [-2.6, 2.74, 31.71], [-0.19, 4.13, 31.66], [-0.19, 1.36, 31.66], [-4.23, 2.74, 29.42], [-4.26, 0.04, 29.35], [-1.69, 1.39, 29.39], [-1.69, 4.1, 29.39], [-0.6, 0.04, 27.11], [-0.6, 2.74, 27.11], [-3.15, 4.09, 27.12], [-3.15, 1.39, 27.11], [-2.05, 2.74, 24.83], [-2.06, 0.04, 24.83], [-4.6, 1.39, 24.83], [-4.6, 4.1, 24.83], [-3.52, 0.04, 22.48], [-3.51, 2.74, 22.5], [-0.98, 4.07, 22.59], [-0.98, 1.42, 22.59], [-15.14, 2.74, 20.24], [-15.27, 0.04, 20.55], [-2.39, 1.39, 20.2], [-2.39, 4.09, 20.2]], "largest_force_eV_per_A": 0.032}, "run_times": ["structure search with the learned potential PET-MAD and D3 (112 atoms): 117 s on 16 vCPUs (Intel Xeon).", "r²SCAN+rVV10 relaxation of a slab in our DFT code, 3 runs (40 to 112 atoms): 75 to 475 s each on 16 vCPUs (AMD EPYC).", "r²SCAN+rVV10 single point of a slab in our DFT code, 3 runs (40 to 112 atoms): 49 to 158 s each on 16 vCPUs (AMD EPYC)."]}